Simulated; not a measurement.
{"property": "core-level binding energies and their shifts (XPS)", "surface": "α-cristobalite SiO₂(101) with 4.9 single silanols per nm²", "species": "S (sulfur atom), adsorbed whole. It is bonded to 1 O and 1 Si of the surface. Within the slab 1 Si–O bond opened.", "structure_from": "r²SCAN+rVV10 in our DFT code relaxed it, after a search with a learned potential. It's the lowest structure found in which the adsorbate stays whole, but the search also met a lower product of a reaction. In that functional it lies at -0.81 eV from the clean slab and the free adsorbate.", "series": ["Core levels after adsorption of single atoms on α-cristobalite SiO₂(101) with 4.9 single silanols per nm², changing the element", "Core levels after adsorption of S on hydroxylated crystalline oxides, changing the oxide", "Core levels after adsorption of S on hydroxylated SiO₂, changing its form and face", "Core levels after adsorption of S on the metals, nitrides and oxides that meet in selective deposition, changing the surface"], "slab": "The slab was cut from the bulk crystal, with two sheets of tetrahedra. Its lowest layers are held at the bulk's places, and their cut bonds are capped with H. Its top was annealed with the learned potential PET-MAD-S 1.6, and r²SCAN+rVV10 then chose among several forms. Here its cell has 64 O, 32 Si, 16 H and S in all, on 1.63 nm², which makes 0.61 of the added species per nm².", "definition": "A binding energy is the energy that takes one electron out of that atom's core shell, with the other electrons relaxed and the nuclei held, as in the main line of an X-ray photoelectron spectrum (XPS). It counts from the clean face's vacuum level, with the substrate's own lines held where they are on the clean face, as spectra are aligned in practice. A measured spectrum counts from the sample's Fermi level, and so lies several eV lower, so it's the distances between the lines here, the substrate's included, that compare with one. A shift is this line less the other, so that a positive one is a higher binding energy. Its initial-state part is the change in the depth of the shell's Kohn–Sham level without a hole, and its final-state part is the rest, which is negative where the hole is better screened. Satellites, multiplets and vibrations are left out.", "method": "Plane-wave PAW DFT in VASP 6.6.1, in r²SCAN, HSE06 and PBEsol, all on that one structure, with a cutoff of 450 eV, real-space projectors, Gaussian smearing of 0.05 eV, the Γ point, and the Coulomb kernel cut off across the vacuum. The PAW files are O, Si_GW, H and S_GW. Each energy is the difference of two self-consistent total energies, with and without the hole (ΔSCF). The hole is spherical and has no spin, and the rest of the core is frozen. The runs have no spin. The electron leaves the slab. Our own classical correction turns the thin slab, with a hole in every cell, into a thick solid with one hole. It treats the hole as a charge in a layered dielectric (after Komsa and Pasquarello, Phys. Rev. Lett. 110, 095505, 2013), whose permittivity is the slab's own answer to a field in r²SCAN. With a hole the bands' fillings are held, with few or no empty bands, so VASP's warnings of too few bands and of their order are expected. The energy is minimised until a step gains under 3 meV, or for at most 16 steps (twice, if those still gain over 30), in PBEsol from the ground state's orbitals, and then in each other functional from the last one's. That aims at the state which grows out of the ground state, though where the hole pulls an empty level down, electrons can drift into it. Charges are Bader's, from critic2, and count the hole's own. They're only a rough guide to a shift, since a hole makes its atom's basin swell, and the border between two atoms of one element moves easily. So a species' gain of Bader electrons overstates what the hole draws from the slab, most of all where its atom is bonded to the surface. A bond here is a distance within about 0.4 Å of the sum of two covalent radii.", "scale": "The calculation gives only differences, so each functional is made to match one measured line of each element, which no shift depends on: S 2p3/2 at 170.2 eV in H2S gas (as given by Jolly, 1980); Si 2p3/2 at 107.1 eV in SiH4 gas (our estimate from the 107.3 eV that Ozaki et al., 2016 give for Si 2p, which we take for the doublet's centre); O 1s at 539.9 eV in H2O gas (as given by Ozaki et al., 2016).", "known_errors": "Our lab check was on OH, water and small molecules on oxides, half of them on TiO₂. r²SCAN missed 14 measured shifts between two lines of one element in one sample by 0.30 eV on average, or 11% of their mean size (HSE06 by 0.31 eV and PBEsol by 0.29 eV), and by 1.1 at most, and had the right sign in 14 of the 14 of 0.2 eV or more. It missed 4 distances between lines of unlike elements by 0.34 eV on average, or 0.16% (HSE06 by 0.26 eV and PBEsol by 0.53 eV), and by 0.5 at most. That met our own marks. It had no case like this one, with such a species on this sort of substrate, so these values' errors may be larger. On the molecules by which we chose the PAW files, r²SCAN's shifts differed on average from those of all-electron PySCF, whose whole core relaxes, by 0.29 eV for S (6%; 6 molecules; 0.05 eV in the final-state part alone), 0.18 eV for Si (7%; 6 molecules; 0.11 eV in the final-state part alone) and 0.03 eV for O (2%; 8 molecules; 0.05 eV in the final-state part alone). In tests on a few insulators and semiconductors, a line moved by 0.03 eV on average and 0.16 at most with the holes twice as far apart, at the same coverage (21 holes, in PBEsol); by 0.03 eV on average and 0.10 at most with a thicker slab (9 holes, in PBEsol); by 0.01 eV on average and 0.08 at most with a finer k-mesh (15 holes, in PBEsol); by 0.03 eV on average and 0.13 at most with a cutoff of 600 eV and exact projectors (9 holes, in r²SCAN). Between our thin slabs of one compound, the distance of the substrate's own lines from each other varies by up to about 0.4 eV (0.7 in SrTiO₃). No shift of a surface species from a free molecule was checked against measurements, and such a one also has the error of the face's vacuum level. The lines are for this coverage, and include the field of the species in the other cells. In three PBEsol tests outside metals, a quarter of the coverage moved a line by 0.14 to 0.37 eV, or 14 to 27% of the species' change to the vacuum level. A line also depends on its structure: bonds 0.02 Å shorter moved one molecule's Hf 4f by 0.22 eV.", "substrate": {"about": "Its own lines are of a hole on one atom near the clean slab's middle, which is only 4 Å under its outermost atoms, moved by their initial-state shifts to the mean of that element's atoms there.", "binding_energy_eV": {"Si 2p3/2": {"r²SCAN": 108.64, "HSE06": 108.69, "PBEsol": 108.4}, "O 1s": {"r²SCAN": 537.97, "HSE06": 537.95, "PBEsol": 537.94}}, "electronic_permittivity_in_the_slab's_middle_in_r²SCAN": 2.2, "change_of_the_vacuum_level_from_the_clean_face's_in_r²SCAN_eV": 0.01}, "lines": [{"line": "S 2p3/2", "atom": "S1", "which_is": "S, bonded to O and Si of the surface", "atoms_like_it_with_itself": 1, "bond_lengths_ang": {"surface O": [1.67], "surface Si": [2.11]}, "height_over_the_clean_face's_outermost_heavy_atom_ang": -0.1, "binding_energy_eV": {"r²SCAN": 169.54, "HSE06": 169.66, "PBEsol": 169.5}, "shifts": [{"from": "free H2S's S bonded to 2 H", "eV": {"r²SCAN": -0.67, "HSE06": -0.54, "PBEsol": -0.7}, "initial-state_part_in_r²SCAN_eV": 1.02, "final-state_part_in_r²SCAN_eV": -1.69}], "in_r²SCAN": {"bader_charge_without_and_with_the_hole_e": [-0.11, 0.19], "species'_gain_of_bader_electrons_with_the_hole": 0.7, "correction_for_the_hole's_images_already_included_eV": 1.98}}, {"line": "Si 2p3/2", "atom": "Si2", "which_is": "surface Si bonded to 3 O, and to S of the species", "atoms_like_it_with_itself": 1, "bond_lengths_ang": {"O": [1.62, 1.63, 1.63], "species S": [2.11]}, "height_over_the_clean_face's_outermost_heavy_atom_ang": -1.2, "binding_energy_eV": {"r²SCAN": 108.18, "HSE06": 108.27, "PBEsol": 107.97}, "shifts": [{"from": "the substrate's own line", "eV": {"r²SCAN": -0.46, "HSE06": -0.42, "PBEsol": -0.43}, "initial-state_part_in_r²SCAN_eV": -0.13, "final-state_part_in_r²SCAN_eV": -0.33}], "in_r²SCAN": {"bader_charge_without_and_with_the_hole_e": [3.09, 2.86], "correction_for_the_hole's_images_already_included_eV": 1.94}}, {"line": "O 1s", "atom": "O3", "which_is": "surface O bonded to Si, and to S of the species", "atoms_like_it_with_itself": 1, "bond_lengths_ang": {"Si": [1.63], "species S": [1.67]}, "height_over_the_clean_face's_outermost_heavy_atom_ang": -1.2, "binding_energy_eV": {"r²SCAN": 538.1, "HSE06": 538.06, "PBEsol": 538.11}, "shifts": [{"from": "the substrate's own line", "eV": {"r²SCAN": 0.13, "HSE06": 0.11, "PBEsol": 0.16}, "initial-state_part_in_r²SCAN_eV": 0.5, "final-state_part_in_r²SCAN_eV": -0.37}], "in_r²SCAN": {"bader_charge_without_and_with_the_hole_e": [-1.37, -0.8], "correction_for_the_hole's_images_already_included_eV": 1.94}}], "agreement_of_the_functionals": {"shifts_whose_sign_they_agree_on": 3, "shifts_whose_sign_they_disagree_on": 0, "their_mean_span": "0.09 eV, or 21% of the shifts' mean size"}, "clean_face's_top_atoms'_binding_energies_in_r²SCAN_eV": ["O bonded to H and Si, 0.3 Å deep: 538.52", "Si bonded to 4 O, 1.4 Å deep: 108.74", "O bonded to 2 Si, 1.3 Å deep: 538.13", "Si bonded to 4 O, 1.8 Å deep: 108.64", "O bonded to 2 Si, 1.9 Å deep: 538.04", "Si bonded to 4 O, 2.3 Å deep: 108.73", "O bonded to 2 Si, 2.9 Å deep: 537.98", "Si bonded to 4 O, 2.9 Å deep: 108.63"], "structure": {"about": "In Å, with z along the outward normal. The atoms with lines are numbered, and the rest of the species and the slab's nearest atoms follow.", "cell_ang": [[12.857, 0.0, 0.0], [-2.052, 12.692, 0.0], [0.0, 0.0, 19.0]], "atoms": ["S1 0.00 0.00 0.00", "Si2 -1.54 -0.98 -1.06", "O3 0.18 1.28 -1.06", "O -2.63 0.12 -1.55", "O -1.05 -1.75 -2.41", "Si 1.29 1.54 -2.21", "O -2.20 -2.01 0.01", "H -1.90 -2.94 0.00", "O 1.49 3.14 -2.18", "O 0.73 1.07 -3.66", "O 2.68 0.82 -1.85", "H -4.06 -1.67 0.20", "O -1.04 3.85 -1.96", "Si 0.04 -2.89 -2.77", "Si -3.71 0.24 -2.75", "Si 0.49 4.35 -1.78", "O 1.17 -2.83 -1.62", "O -4.58 -1.12 -2.82", "O -4.93 -1.48 -0.20"]}, "run_times": ["the ground state of a slab in VASP, in PBEsol and then r²SCAN and then HSE06, with its answer to a field (113 atoms): 1,188 s on 16 vCPUs (AMD EPYC).", "a core hole of a slab in VASP, in PBEsol and then r²SCAN and then HSE06, 3 runs (113 atoms): 595 to 1,015 s each on 16 vCPUs (AMD EPYC)."]}